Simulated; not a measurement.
{"formula": "C3H3InO6", "space_group": "P6_3", "property": "effective masses", "method": {"name": "r²SCAN+rVV10 without spin–orbit coupling or phonons, as the bare bands' conductivity masses, averaged over each edge's carriers at 300 K", "program": "The DFT code and BoltzTraP2 26.3.1"}, "notes": ["A carrier's mass is the harmonic mean over directions.", "The distance to the next band is the least at one k-point, among the states within 0.1 eV of the edge.", "A density-of-states mass gives the effective density of states at 300 K, and can lie under the conductivity mass where a band isn't parabolic.", "The remaining notes are on the crystal's structure and ground state.", "The gap in r²SCAN+rVV10 is typically 20 to 30% too narrow, by our tests."], "caution": "Some of these results are doubtful; see the notes after them.", "values": {"electron_mass_mₑ": 21, "electron_masses_by_direction_mₑ": {"in the ab plane": 18, "along c": 31}, "electron_density_of_states_mass_mₑ": 10, "effective_density_of_conduction_states_at_300_K_per_cm3": 8.4e+20, "conduction_bottom_at": "Γ", "distance_to_the_next_conduction_band_eV": 0.0, "hole_mass_mₑ": 11, "hole_masses_by_direction_mₑ": {"in the ab plane": 24, "along c": 5.4}, "hole_density_of_states_mass_mₑ": 6.7, "effective_density_of_valence_states_at_300_K_per_cm3": 4.4e+20, "valence_top_at": "Γ", "distance_to_the_next_valence_band_eV": 0.0}, "structure": {"cell": {"a": 12.521, "c": 6.734}, "sites": [["In", "6c", 0.0199, 0.3458, 0], ["H", "6c", -0.0148, 0.1419, 0.6744], ["H", "6c", 0.2039, 0.6971, 0.788], ["H", "6c", 0.2197, 0.5382, 0.268], ["C", "6c", 0.0802, 0.2182, 0.6601], ["C", "6c", 0.1251, 0.6066, 0.8239], ["C", "6c", 0.2243, 0.7639, 0.2827], ["O", "6c", 0.0196, 0.5775, 0.7601], ["O", "6c", 0.0477, 0.8485, 0.5531], ["O", "6c", 0.1124, 0.3187, 0.7478], ["O", "6c", 0.1469, 0.5374, 0.9313], ["O", "6c", 0.1555, 0.6815, 0.4043], ["O", "6c", 0.1736, 0.3647, 0.1812]], "relaxed_in": "r²SCAN+rVV10", "starting_structure": "a measured one from the Crystallography Open Database"}, "ground_state": {"method": "r²SCAN+rVV10", "program": "dft", "energy_above_hull_meV_per_atom": 130, "magnetic_order": "none"}, "notes_on_the_results": {"on_the_method": {"known_error": "We have no test on bands as narrow as its electrons' and holes', whose masses depend strongly on the functional, and whose real carriers often hop as small polarons."}}, "run_times": {"this_property": ["r²SCAN+rVV10 single point with band energies, 5 runs (78 atoms, 16 k-points): from 28 s (bands at 16 k-points) to 6.5 min (bands at 320 k-points) on 16 vCPUs, summing to 14 min.", "BoltzTraP2, band interpolation and Boltzmann transport (78 atoms, 27 bands, 80 irreducible k-points): 5 s on 4 vCPUs (Intel Xeon).", "Together these used 3.8 vCPU-hours."]}}